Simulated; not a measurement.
{"formula": "CsUTaO6", "space_group": "Imma", "property": "relaxed structure and formation energy", "method": {"name": "r²SCAN", "program": "dft", "known_error": "On compounds of Pa to Cm in our tests, with or without rVV10, it missed over 50 measured formation enthalpies by 0.07 to 0.08 eV per atom and 147 volumes by 2.2% on average. Its competing phases and elements may have used any of our builds. Put on one zero, their energies agreed within 0.13 meV per atom in nine of ten, but about one magnetic run in fifty ended in another state."}, "notes": ["A learned potential took the relaxation's first steps, and DFT finished it. No distortion of lower symmetry was looked for, except any that an order of spins or orbitals brings, so the crystal may be unstable against one.", "The values with spin–orbit coupling rest on a further run, with no atom moved. All the others leave it out. With Pa to Cm we haven't tested the coupling's effect on the formation energy against measurement, and it can differ much between functionals and between programs.", "The hull is built from a list of measured and predicted phases of these elements, in the same method. Most of those were relaxed by a learned potential and then loosely by DFT, which in a few left the potential's cell as it was.", "In our tests the cohesive energies of 22 transition metals missed by 0.4 eV per atom on average, and a compound carries its elements' errors in proportion.", "In our tests the cohesive energies of Th to Cm missed by up to 1 eV per atom.", "A label such as O1 counts that element's sites, in the structure's order.", "The formation energy is relative to bcc Cs, α-U, bcc Ta and O₂ molecules.", "Our list of phases has no other structure of this formula, so none was compared.", "Uranium has no stable isotope, so this crystal is radioactive.", "Where empty 5f levels set the gap, that in r²SCAN can be far narrower than a hybrid functional's, and we haven't tested it against measurement.", "With spin–orbit coupling a gap in r²SCAN is usually too narrow, so it needn't be nearer the real one than the gap without."], "structure": {"cell": {"a": 7.454, "b": 7.857, "c": 10.76}, "sites": [["Cs", "4e", 0, 0.25, 0.6132], ["U", "4a", 0, 0, 0], ["Ta", "4c", 0.25, 0.25, 0.25], ["O", "4e", 0, 0.25, 0.3044], ["O", "4e", 0, 0.25, 0.9264], ["O", "16j", 0.1949, 0.0695, 0.1254]], "relaxed_in": "r²SCAN", "before_relaxation": {"source": "a calculated one from the Alexandria database", "space_group": "Imma", "cell": {"a": 7.524, "b": 7.918, "c": 10.861}, "sites": [["Cs", "4e", 0, 0.25, 0.6153], ["U", "4a", 0, 0, 0], ["Ta", "4c", 0.25, 0.25, 0.25], ["O", "4e", 0, 0.25, 0.3046], ["O", "4e", 0, 0.25, 0.9278], ["O", "16j", 0.1937, 0.0693, 0.1256]]}}, "values": {"formation_energy_eV_per_atom": -3.094, "energy_above_hull_meV_per_atom": 0, "cohesive_energy_eV_per_atom": 6.55, "band_gap_eV": 2.03, "gap_is_direct": false, "least_direct_gap_eV": 2.05, "density_g_per_cm3": 6.83, "volume_Å3_per_atom": 17.5, "magnetic_order": "none", "formation_energy_with_spin_orbit_eV_per_atom": -3.122, "band_gap_with_spin_orbit_eV": 1.71, "least_direct_gap_with_spin_orbit_eV": 1.73, "dimensions_of_bonding": 3, "is_polar": false, "nearest_neighbours_Å": {"Ta–O": 1.95, "U–O": 2.06, "Cs–O": 3.32}, "neighbours": {"Cs": "12 O at 3.32 to 3.75 Å [6 more O at 4.03 to 4.04 Å]", "U": "6 O (4 at 2.06 and 2 at 2.12 Å) [UO₆ octahedron]", "Ta": "6 O (2 at 1.95 and 4 at 1.99 Å) [TaO₆ octahedron]", "O1": "2 Ta at 1.95 Å (145° apart) and 1 Cs at 3.32 Å", "O2": "2 U at 2.12 Å (136° apart) and 3 Cs (1 at 3.37 and 2 at 3.75 Å)", "O3": "1 Ta at 1.99 Å, 1 U at 2.06 Å and 2 Cs at 3.39 and 3.71 Å"}, "shortest_distances_of_other_pairs_Å": {"Ta–Ta": 3.73, "U–Ta": 3.82, "U–U": 3.93}, "lowest_mixture_of_other_formulas": [{"formula": "Cs2U4Ta4O23", "space_group": "Cm", "share_of_atoms": 0.407, "formation_energy_eV_per_atom": -3.151, "structure_is_by_analogy": true}, {"formula": "Cs4U5O17", "space_group": "Pbcn", "share_of_atoms": 0.321, "formation_energy_eV_per_atom": -3.082}, {"formula": "Cs3Ta5O14", "space_group": "Pbam", "share_of_atoms": 0.272, "formation_energy_eV_per_atom": -2.985, "structure_is_from": "the Materials Project"}], "energy_above_that_mixture_meV_per_atom": -10}, "notes_on_the_results": {"notes": ["Through its 6 O, U shares corners with 2 U (U–O–U 136°) and 4 Ta. Through its 6 O, Ta shares corners with 4 U and 2 Ta (Ta–O–Ta 145°). That count leaves out Cs.", "The relaxed crystal is itself among the listed phases, one from Alexandria.", "No moments survive from a start with parallel spins.", "The band gap is indirect, from the zone-boundary point k = (0, 0.5, 0.5) to the zone-boundary point k = (0, 0, 1). The least direct gap lies at the zone-boundary point k = (0, 0, 1). Here k is in the reciprocal axes of the conventional cell."]}, "run_times": {"relaxation_and_ground_state": ["The learned potential PET-OMat, first guess at the structure, which DFT may not use (18 atoms): 13 s on 4 vCPUs (AMD EPYC).", "r²SCAN single point, 3 runs (18 atoms): from 15 s (3×3×3 k-mesh) to 41 s (5×5×5 k-mesh) on 4 vCPUs (Intel Xeon), summing to 83 s.", "r²SCAN relaxation (18 atoms, 3×3×3 k-mesh, 5 steps): 58 s on 4 vCPUs (Intel Xeon).", "r²SCAN single point with band energies (18 atoms, 3×3×3 k-mesh, bands at 56 k-points): 10 s on 16 vCPUs (Intel Xeon).", "r²SCAN single point with band energies (18 atoms, 3×3×3 k-mesh, bands at 23 k-points): 31 s on 4 vCPUs (Intel Xeon).", "r²SCAN+SOC single point with band energies, 2 runs (18 atoms, 3×3×3 k-mesh): 18 s (with a search for the band edges over many further k-points) and 22 s (bands at 9 k-points) on 16 vCPUs (Intel Xeon).", "Together these used 26 vCPU-minutes."]}}